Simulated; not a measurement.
{"formula": "C8H22I6N2Pb", "space_group": "P2_1/c", "property": "orbital make-up of the electronic states", "method": {"name": "r²SCAN+rVV10, with Löwdin's projections of the states", "program": "our DFT code", "known_error": "In our tests on 61 crystals, our DFT code and VASP agreed within 0.05 eV on a centre and 1 point on a share nine times in ten, but another choice of orbitals often changes a share by 10 to 60% of itself, and typically moves a centre by 0.1 eV, or by 0.3 for an early metal's d and 0.7 for a metal's p."}, "notes": ["Our DFT code projects the states on free atoms' orbitals, made orthogonal by Löwdin's method, and our own script averages over energy, so counts and shares are approximate.", "A shell's centre is the mean energy of the middle 80% of its filled states, over all its element's atoms, and its marks are the means around their 10% and 90% points. Its count includes its share of the bonds, so a formally empty shell has one too.", "Energies are from the valence-band top, and states are counted down to −12 eV, or −17 for Pb 6s. A shell may have gaps between its marks, so its centre is a mean and needn't be a level. Weight in a distant band can pull a mark far out, and the centre too.", "The shares of the highest filled and the lowest empty state are means over any states that are degenerate with them. Those within 0.3 eV can differ, since a flatter band nearby can outweigh that state.", "The rest of the states lies in shells that aren't named, such as most elements' outer s, or in no orbital, as between the atoms.", "These states are calculated without spin–orbit coupling, which would split I 5p and Pb 6p.", "The remaining notes are on the crystal's structure and ground state.", "Without spin–orbit coupling, the gap in r²SCAN+rVV10 of a halide of Tl or Pb is typically about 10% too narrow.", "With spin–orbit coupling a gap in r²SCAN+rVV10 is usually too narrow, so it needn't be nearer the real one than the gap without."], "caution": "Some of these results are doubtful; see the notes after them.", "structure": {"cell": {"a": 15.336, "b": 8.115, "c": 9.062, "beta": 92.04}, "sites": [["N", "4e", 0.1743, 0.0124, 0.4208], ["H", "4e", 0.126, 0.5421, 0.98], ["H", "4e", 0.1564, 0.0114, 0.3102], ["H", "4e", 0.1785, 0.1348, 0.4529], ["H", "4e", 0.2493, 0.6309, 0.1762], ["H", "4e", 0.2505, 0.7007, 0.9132], ["H", "4e", 0.2856, 0.0707, 0.6421], ["H", "4e", 0.3054, 0.514, 0.8723], ["H", "4e", 0.3854, 0.6877, 0.3558], ["H", "4e", 0.3944, 0.7401, 0.0902], ["H", "4e", 0.4035, 0.0266, 0.8303], ["H", "4e", 0.4269, 0.5349, 0.0569], ["Pb", "2a", 0, 0, 0], ["C", "4e", 0.2599, 0.5723, 0.9462], ["C", "4e", 0.2912, 0.5578, 0.1062], ["C", "4e", 0.3864, 0.6123, 0.1259], ["C", "4e", 0.4151, 0.5958, 0.2863], ["I", "4e", 0.039, 0.6777, 0.193], ["I", "4e", 0.2062, 0.0672, 0.0323], ["I", "4e", 0.4459, 0.1302, 0.1754]], "relaxed_in": "r²SCAN+rVV10", "starting_structure": "a measured one from the Crystallography Open Database"}, "values": {"filled_shells": {"N 2p": {"electrons_per_atom": 3.7, "centre_eV": -8.63, "lower_mark_eV": -10.0, "upper_mark_eV": -5.8}, "H 1s": {"electrons_per_atom": 0.6, "centre_eV": -6.1, "lower_mark_eV": -10.2, "upper_mark_eV": -3.1}, "Pb 6s": {"electrons_per_atom": 2.0, "centre_eV": -6.94, "lower_mark_eV": -9.1, "upper_mark_eV": -1.4}, "Pb 6p": {"electrons_per_atom": 1.6, "centre_eV": -3.16, "lower_mark_eV": -10.7, "upper_mark_eV": -1.7}, "C 2p": {"electrons_per_atom": 3.0, "centre_eV": -5.27, "lower_mark_eV": -8.8, "upper_mark_eV": -3.0}, "I 5p": {"electrons_per_atom": 5.3, "centre_eV": -1.33, "lower_mark_eV": -3.1, "upper_mark_eV": -0.7}}, "shares_within_0.3_eV_of_the_valence_band_top_percent": {"I 5p": 80, "Pb 6s": 15, "C 2p": 1, "Pb 6p": 1, "H 1s": 1, "the rest": 1}, "shares_within_0.3_eV_of_the_conduction_band_bottom_percent": {"Pb 6p": 76, "I 5p": 10, "H 1s": 1, "the rest": 12}, "shares_of_the_highest_filled_state_percent": {"I 5p": 78, "Pb 6s": 20, "C 2p": 1, "the rest": 1}, "shares_of_the_lowest_empty_state_percent": {"Pb 6p": 79, "I 5p": 8, "H 1s": 1, "the rest": 12}}, "ground_state": {"method": "r²SCAN+rVV10", "program": "our DFT code", "energy_above_hull_meV_per_atom": 59, "magnetic_order": "none"}, "notes_on_the_results": {"notes": ["What a shell has below the lowest energy that is counted, as in the 2s bands of N, O and F, is left out, so its count can be short. That limit may run through a band here, so the marks and centres of N 2p, H 1s and Pb 6p may depend on it.", "The remaining notes are on the crystal's structure and ground state.", "The ground state's band edges weren't searched for again with spin–orbit coupling, so its gap with that may be too wide."]}, "run_times": {"this_property": ["Our DFT code, r²SCAN+rVV10 single point with density of states (78 atoms, 3×3×3 k-mesh, 168-point k-mesh for the density of states): 2.9 min on 16 vCPUs (AMD EPYC)."]}}